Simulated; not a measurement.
{"formula": "LaYTi2O6", "space_group": "Pmc2_1", "property": "relaxed structure and formation energy", "method": {"name": "r²SCAN+U (U = 1.4 eV on Ti)", "program": "dft", "known_error": "On oxides and halides with a U in our tests, it missed measured formation enthalpies by 0.03 eV per atom and volumes by 1% on average. Its competing phases and elements may have used one too. Put on one zero, their energies agreed within 0.13 meV per atom in nine of ten, but about one magnetic run in fifty ended in another state."}, "notes": ["A learned potential took the relaxation's first steps, and DFT finished it. No distortion of lower symmetry was looked for, except any that an order of spins or orbitals brings, so the crystal may be unstable against one.", "The hull is built from a list of measured and predicted phases of these elements, in the same method. Most of those were relaxed by a learned potential and then loosely by DFT, which in a few left the potential's cell as it was.", "The energies of the metals with a U, and of O₂, F₂ and Cl₂, each have a shift that is fitted to measured formation enthalpies.", "A label such as O1 counts that element's sites, in the structure's order.", "The formation energy is relative to double hcp La, hcp Y (ferromagnetic in r²SCAN, unlike the real metal; the moments lower that metal by about 40 meV per Y atom), Ti's fitted energy and O₂'s fitted energy.", "Our list of phases has no other structure of this formula, so none was compared.", "Its gap is called direct or indirect in the zone of the magnetic cell, which is twice as large as the crystal's primitive cell and folds its bands.", "In our tests on six oxides and oxyhalides of Ti or V with one d electron, the gap in r²SCAN with a U was 0.1 to 0.7 eV too narrow in three, but about 0.8 too wide in the three whose measured gaps are only 0.1 to 0.2 eV.", "r²SCAN+U can choose the wrong magnetic order, or give one to a crystal that really has none.", "A U can give moments to a compound with one d electron that really has none, as it does the metal SrVO₃, and VO₂, whose ions really pair."], "caution": "Some of these results are doubtful; see the notes after them.", "structure": {"cell": {"a": 7.805, "b": 5.46, "c": 5.706}, "sites": [["La", "2a", 0, 0.2354, 0], ["Y", "2b", 0.5, 0.2672, 0.1335], ["Ti", "4c", 0.2578, 0.2468, 0.5612], ["O", "2a", 0, 0.3364, 0.5762], ["O", "2b", 0.5, 0.1271, 0.5197], ["O", "4c", 0.2109, 0.055, 0.2524], ["O", "4c", 0.3115, 0.4508, 0.8683]], "relaxed_in": "r²SCAN+U (U = 1.4 eV on Ti)", "before_relaxation": {"source": "a calculated one from the Materials Project", "space_group": "Pmc2_1", "cell": {"a": 7.823, "b": 5.478, "c": 5.711}, "sites": [["La", "2a", 0, 0.2356, 0], ["Y", "2b", 0.5, 0.2635, 0.1232], ["Ti", "4c", 0.2556, 0.2494, 0.5562], ["O", "2a", 0, 0.329, 0.5712], ["O", "2b", 0.5, 0.1368, 0.5147], ["O", "4c", 0.2109, 0.0541, 0.2556], ["O", "4c", 0.3091, 0.4472, 0.8551]]}}, "values": {"formation_energy_eV_per_atom": -3.574, "energy_above_hull_meV_per_atom": 12, "band_gap_eV": 1.23, "gap_is_direct": false, "least_direct_gap_eV": 1.27, "density_g_per_cm3": 5.73, "volume_Å3_per_atom": 12.16, "magnetic_order": "antiferromagnetic", "kind_of_order_is_decided_in_this_method": true, "net_moment_μB_per_formula_unit": 0.0, "dimensions_of_bonding": 3, "is_polar": true, "nearest_neighbours_Å": {"Ti–O": 2.01, "Y–O": 2.25, "La–O": 2.38}, "neighbours": {"La": "8 O at 2.38 to 2.80 Å [1 more O at 3.15 Å]", "Y": "8 O at 2.25 to 2.63 Å [1 more O at 3.37 Å]", "Ti": "6 O at 2.01 to 2.12 Å [TiO₆ octahedron, angles 84 to 95°]", "O1": "2 Ti at 2.07 Å (152° apart) and 2 La at 2.38 and 2.48 Å", "O2": "2 Ti at 2.01 Å (140° apart) and 2 Y at 2.25 and 2.33 Å", "O3": "2 Ti at 2.01 and 2.08 Å (147° apart), 2 La at 2.40 and 2.69 Å and 1 Y at 2.63 Å", "O4": "2 Ti at 2.03 and 2.12 Å (147° apart), 2 Y at 2.34 and 2.52 Å and 1 La at 2.80 Å"}, "shortest_distances_of_other_pairs_Å": {"Y–Ti": 3.09, "La–Ti": 3.21, "Ti–Ti": 3.78, "Y–Y": 3.82, "La–La": 3.84, "La–Y": 3.98}, "lowest_mixture_of_other_formulas": [{"formula": "LaTiO3", "space_group": "Pnma", "share_of_atoms": 0.5, "formation_energy_eV_per_atom": -3.576, "structure_is_from": "the Materials Project"}, {"formula": "YTiO3", "space_group": "Pnma", "share_of_atoms": 0.5, "formation_energy_eV_per_atom": -3.595, "structure_is_from": "the Materials Project"}], "energy_above_that_mixture_meV_per_atom": 12}, "notes_on_the_results": {"notes": ["Through its 8 O, La shares faces with 2 Ti, edges with 2 La, 2 Y and 4 Ti, and corners with 2 La, 4 Y and 2 Ti. Through its 8 O, Y shares faces with 2 Ti, edges with 2 La, 2 Y and 4 Ti, and corners with 4 La, 2 Y and 2 Ti. Through its 6 O, Ti shares faces with 1 La and 1 Y, edges with 2 La and 2 Y, and corners with 1 La, 1 Y and 6 Ti (Ti–O–Ti 140 to 152°).", "Occupations of the d shells' natural orbitals, out of 1 for each spin, with U = 1.4 eV on Ti: Ti, majority 0.92, 0.24, 0.22, 0.14, 0.11 and minority 0.22, 0.20, 0.11, 0.10, 0.09.", "The electrons with a U may settle in several states, and this is the lowest that a search found in this cell."]}, "run_times": {"relaxation_and_ground_state": ["The learned potential PET-MAD, first guess at the structure, which DFT may not use (20 atoms): 22 s on 4 vCPUs (Intel Xeon).", "r²SCAN+U single point, 18 runs: from 16 s (20 atoms, 36 k-points, light settings) to 85 s (40 atoms, 18 k-points, spin-polarised, light settings) on 4 vCPUs (AMD EPYC), summing to 13 min.", "r²SCAN+U single point, 20 runs (spin-polarised): from 15 s (20 atoms, 36 k-points, light settings) to 44 s (40 atoms, 80 k-points) on 16 vCPUs (AMD EPYC), summing to 9.9 min.", "r²SCAN+U search for the lowest filling of the orbitals, 2 runs (spin-polarised, light settings): 37 s (40 atoms, 9 k-points) and 3.4 min (20 atoms, 18 k-points) on 4 vCPUs (AMD EPYC).", "r²SCAN+U relaxation, 3 runs (spin-polarised): from 57 s (20 atoms, 90 k-points, 9 steps) to 2.4 min (40 atoms, 80 k-points, 7 steps) on 16 vCPUs (AMD EPYC), summing to 4.6 min.", "r²SCAN+U single point with band energies, 2 runs (40 atoms, 80 k-points, spin-polarised): 80 s (bands at 11 k-points) and 91 s (bands at 47 k-points) on 16 vCPUs (AMD EPYC).", "Together these used 5.8 vCPU-hours."]}}